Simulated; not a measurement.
{"formula": "Hg3AsS4Br", "space_group": "P6_3mc", "property": "elastic stiffness", "method": {"name": "r²SCAN, from the stresses under strains of about 1% with the atoms relaxed, at 0 K", "program": "dft", "known_error": "In our tests of r²SCAN on semiconductors and insulators without moments, the bulk modulus was typically 6% from the measured one (167 crystals), and the shear modulus 4%, mostly too high (57)."}, "notes": ["The constants are the independent ones, in Voigt's notation, with x along a and y in the plane of a and b.", "The first three moduli are a polycrystal's, as Hill's means of Reuss's and Voigt's bounds, and they give the sound speeds and the Debye temperature. The hydrostatic bulk modulus is a single crystal's, in the limit of zero pressure. The minimum conductivity is Cahill's estimate of what vibrations alone would carry in the same solid fully disordered, at high temperature, and isn't the crystal's.", "An elastically stable crystal can still have unstable vibrations.", "The values leave out spin–orbit coupling.", "The remaining notes are on the crystal's structure and ground state.", "The gap in r²SCAN is typically 20 to 30% too narrow, by our tests."], "caution": "Some of these results are doubtful; see the notes after them.", "structure": {"cell": {"a": 7.505, "c": 9.626}, "sites": [["Hg", "6c", 0.496, 0.504, 0], ["As", "2a", 0, 0, 0.0128], ["S", "2b", "1/3", "2/3", 0.1328], ["S", "6c", 0.1492, 0.8508, 0.3874], ["Br", "2b", "1/3", "2/3", 0.7174]], "relaxed_in": "r²SCAN", "starting_structure": "a measured one from the Crystallography Open Database"}, "values": {"bulk_modulus_GPa": 26.2, "shear_modulus_GPa": 13.6, "young_modulus_GPa": 34.9, "poisson_ratio": 0.28, "elastically_stable": true, "elastic_constants_GPa": {"C11": 72.1, "C12": 29.4, "C13": 15.1, "C33": 21.8, "C44": 9.5}, "density_g_per_cm3": 6.26, "hydrostatic_bulk_modulus_GPa": 20.8, "bulk_modulus_bounds_GPa": [20.8, 31.7], "shear_modulus_bounds_GPa": [12.1, 15.2], "universal_anisotropy_index": 1.8, "bulk_over_shear_modulus": 1.92, "young_moduli_along_x_y_z_GPa": [55.8, 55.8, 17.3], "linear_compressibilities_along_x_y_z_per_TPa": [3.81, 3.81, 40.6], "longitudinal_sound_speed_km_per_s": 2.66, "transverse_sound_speed_km_per_s": 1.48, "mean_sound_speed_km_per_s": 1.64, "debye_temperature_K": 165, "minimum_lattice_thermal_conductivity_W_per_m_K": 0.36}, "ground_state": {"method": "r²SCAN", "program": "dft", "energy_above_hull_meV_per_atom": 8, "magnetic_order": "none"}, "notes_on_the_results": {"notes": ["The crystal is so anisotropic that its polycrystal's bulk modulus, and what follows from that, is only a rough guide."]}, "run_times": {"this_property": ["r²SCAN relaxation in a fixed cell for the elastic constants, 5 runs (18 atoms, 48 k-points): from 14 s (4 steps) to 39 s (6 steps) on 16 vCPUs (AMD EPYC), summing to 2.0 min."]}}